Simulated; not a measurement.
{"formula": "Zn3In2O6", "space_group": "P1", "property": "orbital make-up of the electronic states", "method": {"name": "r²SCAN, with Löwdin's projections of the states", "program": "our DFT code", "known_error": "In our tests on 61 crystals, our DFT code and VASP agreed within 0.05 eV on a centre and 1 point on a share nine times in ten, but another choice of orbitals often changes a share by 10 to 60% of itself, and typically moves a centre by 0.1 eV, or by 0.3 for an early metal's d and 0.7 for a metal's p."}, "notes": ["Our DFT code projects the states on free atoms' orbitals, made orthogonal by Löwdin's method, and our own script averages over energy, so counts and shares are approximate.", "A shell's centre is the mean energy of the middle 80% of its filled states, over all its element's atoms, and its marks are the means around their 10% and 90% points. Its count includes its share of the bonds, so a formally empty shell has one too.", "What a shell has below the lowest energy that is counted, as in the 2s bands of N, O and F, is left out, so its count can be short.", "In our tests against measurement (in arXiv:1505.05245 and arXiv:2007.11150), r²SCAN put the d states of Zn and Cd 1.6 to 3.2 eV too high.", "Energies are from the valence-band top, and states are counted down to −12 eV, or −17 for Zn 3d and In 5s. A shell may have gaps between its marks, so its centre is a mean and needn't be a level. Weight in a distant band can pull a mark far out, and the centre too.", "The shares of the highest filled and the lowest empty state are means over any states that are degenerate with them. Those within 0.3 eV can differ, since a flatter band nearby can outweigh that state.", "These states are calculated without spin–orbit coupling, which would split In 5p.", "The remaining notes are on the crystal's structure and ground state.", "The gap of an oxide of Zn, Cd, In or tetravalent Sn in r²SCAN is often half the real one."], "caution": "Some of these results are doubtful; see the notes after them.", "structure": {"cell": {"a": 5.816, "b": 6.728, "c": 14.282, "alpha": 83.35, "beta": 85.96, "gamma": 90.04}, "sites": [["Zn", "1a", 0, 0, 0], ["Zn", "1a", -0.0005, 0.488, 0.01], ["Zn", "1a", 0.0608, 0.1035, 0.6078], ["Zn", "1a", 0.1931, 0.7892, 0.8185], ["Zn", "1a", 0.262, 0.8922, 0.4332], ["Zn", "1a", 0.2618, 0.3894, 0.4301], ["Zn", "1a", 0.5024, 0.2494, 1.0027], ["Zn", "1a", 0.5632, 0.338, 0.6098], ["Zn", "1a", 0.6986, 0.5472, 0.8173], ["Zn", "1a", 0.701, 0.0471, 0.8123], ["Zn", "1a", 0.7562, 0.6412, 0.4349], ["Zn", "1a", 0.7611, 0.1413, 0.4315], ["In", "1a", 0.061, 0.5842, 0.6258], ["In", "1a", 0.126, 0.6946, 0.2216], ["In", "1a", 0.1321, 0.1923, 0.2179], ["In", "1a", 0.2029, 0.2886, 0.8136], ["In", "1a", 0.5002, 0.7478, 1.0002], ["In", "1a", 0.5611, 0.8534, 0.6311], ["In", "1a", 0.6303, 0.4409, 0.2228], ["In", "1a", 0.6325, 0.9461, 0.2189], ["O", "1a", 0.0258, 0.0299, 0.8182], ["O", "1a", 0.031, 0.5566, 0.7855], ["O", "1a", 0.0887, 0.6281, 0.4737], ["O", "1a", 0.0873, 0.1336, 0.4677], ["O", "1a", 0.1611, 0.7468, 0.9673], ["O", "1a", 0.1743, 0.2596, 0.9685], ["O", "1a", 0.2102, 0.853, 0.6413], ["O", "1a", 0.2365, 0.318, 0.6514], ["O", "1a", 0.2832, 0.4263, 0.2924], ["O", "1a", 0.286, 0.9247, 0.2941], ["O", "1a", 0.4762, 0.7104, 0.1472], ["O", "1a", 0.4776, 0.214, 0.144], ["O", "1a", 0.5307, 0.7997, 0.796], ["O", "1a", 0.5497, 0.2984, 0.8111], ["O", "1a", 0.5856, 0.38, 0.4685], ["O", "1a", 0.5874, 0.8835, 0.4761], ["O", "1a", 0.6736, 0.0131, 0.9688], ["O", "1a", 0.6848, 0.5021, 0.9657], ["O", "1a", 0.7087, 0.5777, 0.6396], ["O", "1a", 0.7393, 0.1047, 0.6496], ["O", "1a", 0.7814, 0.6776, 0.2956], ["O", "1a", 0.786, 0.1729, 0.2932], ["O", "1a", 0.9738, 0.4625, 0.1477], ["O", "1a", 0.9788, 0.9605, 0.1428]], "relaxed_in": "r²SCAN", "starting_structure": "a calculated one from the Materials Project"}, "values": {"filled_shells": {"Zn 3d": {"electrons_per_atom": 9.9, "centre_eV": -4.33, "lower_mark_eV": -5.4, "upper_mark_eV": -2.0}, "In 5s": {"electrons_per_atom": 0.6, "centre_eV": -4.99, "lower_mark_eV": -6.1, "upper_mark_eV": -2.9}, "In 5p": {"electrons_per_atom": 0.7, "centre_eV": -3.43, "lower_mark_eV": -5.5, "upper_mark_eV": -1.6}, "O 2p": {"electrons_per_atom": 5.1, "centre_eV": -2.63, "lower_mark_eV": -5.4, "upper_mark_eV": -0.6}}, "shares_within_0.3_eV_of_the_valence_band_top_percent": {"O 2p": 77, "Zn 3d": 19, "the rest": 3}, "shares_within_0.3_eV_of_the_conduction_band_bottom_percent": {"In 5s": 28, "O 2p": 10, "In 5p": 1, "Zn 3d": 1, "the rest": 60}, "shares_of_the_highest_filled_state_percent": {"O 2p": 73, "Zn 3d": 24, "the rest": 3}, "shares_of_the_lowest_empty_state_percent": {"In 5s": 31, "O 2p": 3, "the rest": 66}}, "ground_state": {"method": "r²SCAN", "program": "our DFT code", "energy_above_hull_meV_per_atom": 42, "magnetic_order": "none"}, "notes_on_the_results": {"notes": ["The rest of the states lies in shells that aren't named, such as most elements' outer s, or in no orbital, as between the atoms. At the conduction-band bottom it is so large that the named shells are a poor description. Most metals' empty p shells aren't projected on, so their neighbours' counts and shares take in part of that weight."]}, "run_times": {"this_property": ["Our DFT code, r²SCAN single point with density of states (44 atoms, 60 k-points, 360-point k-mesh for the density of states): 8.8 min on 16 vCPUs (AMD EPYC)."]}}